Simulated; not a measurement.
{"formula": "TaCl4", "space_group": "C2/m", "property": "relaxed structure and ground state", "method": {"name": "r²SCAN-L", "program": "VASP 6.6.1", "in_general": "The crystal is relaxed with density functional theory in VASP, a plane-wave PAW code, using r²SCAN-L, a meta-GGA functional that takes the density's Laplacian in place of the orbitals' kinetic energy, with spin. DFT starts from a learned potential's guess (PET-MAD or PET-OMat) where that lies near the starting structure, and from the starting structure too where the guess goes far. A few collinear magnetic orders are tried wherever a moment survives, and the relaxation keeps the starting symmetry unless such an order lowers it. All this is at 0 K, for perfectly ordered crystals, without zero-point energy, spin–orbit coupling, a Hubbard U or long-range dispersion forces. VASP gives the energies, forces and stresses, and our own optimiser moves the atoms and the cell, with the stress corrected for the finite cutoff. With moments it converges badly in VASP at these settings. In our tests on 16 small magnets a tenth of its runs failed, and only four crystals had a result after four or more hours on 16 CPUs. Four elements that it doesn't take here converged in it to energies that seem too low by over 0.1 eV per atom, and a compound could do the same.", "caveats": ["In our tests this functional took one or more elements, which it isn't run on, to energies that seem too low by over 0.1 eV per atom. A compound could do the same."]}, "structure": {"cell": {"a": 12.133, "b": 6.776, "c": 8.339, "beta": 131.4}, "sites": [["Ta", "4g", 0, 0.2186, 0], ["Cl", "4i", 0.2108, 0, 0.1788], ["Cl", "4i", 0.318, 0, 0.8454], ["Cl", "8j", 0.0263, 0.2445, 0.2996]], "relaxed_in": "r²SCAN-L", "starting_structure": "a measured one from the Crystallography Open Database", "before_relaxation": {"space_group": "C2/m", "cell": {"a": 11.898, "b": 6.775, "c": 8.145, "beta": 131.53}, "sites": [["Ta", "4g", 0, 0.2203, 0], ["Cl", "4i", 0.2129, 0, 0.1855], ["Cl", "4i", 0.3129, 0, 0.8363], ["Cl", "8j", 0.023, 0.2438, 0.3017]]}}, "values": {"volume_Å3_per_atom": 25.71, "density_g_per_cm3": 4.17, "formation_energy_eV_per_atom": -1.518, "band_gap_eV": 1.31, "least_direct_gap_eV": 1.32, "magnetic_order": "none"}, "measured": ["Measured at an unlisted temperature: a = 11.898 Å, b = 6.775 Å, c = 8.145 Å and β = 131.53° (Zeitschrift für Kristallographie 211, 818, 1996; COD 8103875). The relaxed volume is 4.6% larger. In the measured cell, the relaxed fractional coordinates put every atom within 0.06 Å of its measured place."], "notes_on_the_results": {"notes": ["Relaxed TaCl₄: space group C2/m, 10 atoms in the primitive cell, 25.71 Å³ per atom, 4.17 g/cm³", "Neighbours: Ta has 6 Cl (2 at 2.31, 2 at 2.43 and 2 at 2.53 Å) and 1 Ta at 2.96 Å [TaCl₆ octahedron, angles 82 to 105°]. Cl1 has 2 Ta at 2.43 Å (75° apart). Cl2 has 2 Ta at 2.53 Å (98° apart). Cl3 has 1 Ta at 2.31 Å.", "The strongest bonds, judged by their lengths, form chains, and the shortest contact between those is Cl–Cl at 3.68 Å.", "Formation energy: −1.518 eV per atom, from bcc Ta (space group Im-3m) and Cl₂ molecules.", "Magnetism: no moments survive from a start with parallel spins.", "Band gap (r²SCAN-L): 1.31 eV, indirect, from a point near k = (0.44, 0.11, −0.67) to Γ. The least direct gap is 1.32 eV, at Γ. Here k is in the reciprocal axes of the conventional cell."]}, "run_times": {"this_calculation": ["VASP, r²SCAN-L single point (10 atoms, 24 k-points, spin-polarised, light settings): 5.2 min on 4 vCPUs (AMD EPYC).", "The learned potential PET-OMat, finite-difference Hessian to precondition DFT's relaxation, 2 runs (10 atoms): 7 to 11 s each on 4 vCPUs (AMD EPYC).", "VASP, r²SCAN-L relaxation, 2 runs (10 atoms): 4.2 min (24 k-points, 5 steps) and 8.0 min (100 k-points, 3 steps) on 16 vCPUs (AMD EPYC).", "VASP, r²SCAN-L single point with band energies (10 atoms, 45 k-points, bands at 89 k-points): 4.3 min on 16 vCPUs (AMD EPYC).", "Together these used 4.8 vCPU-hours."]}}